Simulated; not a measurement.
{"formula": "NaBi3O4Br2", "space_group": "Amm2", "property": "electric field gradients and quadrupole couplings", "method": {"name": "r²SCAN", "program": "dft", "known_error": "In our tests on 74 crystals, 83 quadrupole couplings of various elements lay typically 10% from the measured ones, and within 25% four times in five, though small ones can be far off."}, "notes": ["The gradients are for atoms at rest. Vzz is the tensor's principal value of largest size. A coupling is the size of eQVzz/h, for the isotope's tabulated quadrupole moment Q (Stone, IAEA, INDC(NDS)-0833, 2021, and for Bi arXiv:2503.19488). A site's number counts its element's sites in the structure's order. The gradients are calculated with harder PAW data than usual, which can change the gradients at elements other than Bi by about a tenth.", "Spin–orbit coupling is left out, which can move the gradients at and beside Bi. In our tests it moved some heavy elements' by next to nothing, and Bi's in Bi₂Se₃ by over half.", "The remaining notes are on the crystal's structure and ground state.", "With spin–orbit coupling a gap in r²SCAN is usually too narrow, so it needn't be nearer the real one than the gap without."], "structure": {"cell": {"a": 5.561, "b": 5.571, "c": 12.694}, "sites": [["Na", "2a", 0, 0, 0], ["Bi", "2a", 0, 0, 0.3173], ["Bi", "2b", 0.5, 0, 0.4933], ["Bi", "2b", 0.5, 0, 0.818], ["O", "8f", 0.2579, 0.2414, 0.4026], ["Br", "2a", 0, 0, 0.6578], ["Br", "2b", 0.5, 0, 0.1485]], "relaxed_in": "r²SCAN", "starting_structure": "a calculated one from the Materials Project"}, "values": {"sites": {"Na": {"Vzz_1e21_V_per_m2": 0.78, "asymmetry": 0.09, "isotope": "23Na", "quadrupole_coupling_size_MHz": 1.95, "highest_NQR_line_MHz": 0.978}, "Bi1": {"Vzz_1e21_V_per_m2": -21.3, "asymmetry": 0.52, "Vzz_axis": "along c", "isotope": "209Bi", "quadrupole_coupling_size_MHz": 217, "highest_NQR_line_MHz": 35.4}, "Bi2": {"Vzz_1e21_V_per_m2": -39.0, "asymmetry": 0.02, "Vzz_axis": "along c", "isotope": "209Bi", "quadrupole_coupling_size_MHz": 398, "highest_NQR_line_MHz": 66.3}, "Bi3": {"Vzz_1e21_V_per_m2": -21.0, "asymmetry": 0.55, "Vzz_axis": "along c", "isotope": "209Bi", "quadrupole_coupling_size_MHz": 214, "highest_NQR_line_MHz": 34.8}, "O": {"Vzz_1e21_V_per_m2": -6.86, "asymmetry": 0.27, "isotope": "17O", "quadrupole_coupling_size_MHz": 4.24, "highest_NQR_line_MHz": 1.26}, "Br1": {"Vzz_1e21_V_per_m2": 2.5, "asymmetry": 0.74, "isotope": "79Br", "quadrupole_coupling_size_MHz": 18.7, "highest_NQR_line_MHz": 10.2}, "Br2": {"Vzz_1e21_V_per_m2": -1.82, "asymmetry": 0.66, "isotope": "79Br", "quadrupole_coupling_size_MHz": 13.6, "highest_NQR_line_MHz": 7.28}}}, "ground_state": {"method": "r²SCAN", "program": "dft", "energy_above_hull_meV_per_atom": 0, "magnetic_order": "none"}, "notes_on_the_results": {"notes": ["By Löwdin's projections, Bi1's p orbital along the axis of Vzz holds 0.66 electrons, and the two across it 0.54 each on average; Bi2's p orbital along the axis of Vzz holds 0.70 electrons, and the two across it 0.53 each on average; Bi3's p orbital along the axis of Vzz holds 0.66 electrons, and the two across it 0.54 each on average. These counts move charge from anions to cations, so they compare only between sites with like neighbours, and to about 0.03 electron. In our tests an imbalance of under 0.2 electron followed the gradient poorly.", "The remaining notes are on the crystal's structure and ground state.", "Without spin–orbit coupling, a wide gap in r²SCAN of an oxide of Bi is typically within about 10% of the measured edge of absorption."]}, "run_times": {"this_property": ["r²SCAN single point with electric field gradients (10 atoms, 200 k-points, 800 eV cutoff): 73 s on 4 vCPUs (Intel Xeon).", "r²SCAN single point (10 atoms, 200 k-points): 25 s on 4 vCPUs (Intel Xeon).", "Together these used 6.5 vCPU-minutes."]}}